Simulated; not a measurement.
{"formula": "SrZrBi", "space_group": "P4/nmm", "property": "relaxed structure and formation energy", "method": {"name": "r²SCAN+rVV10", "program": "dft", "known_error": "On compounds with a large volume per atom in our tests, it missed measured formation enthalpies by 0.06 eV per atom and volumes by 1.7% on average. Its competing phases and elements may have used any of our builds. Put on one zero, their energies agreed within 0.13 meV per atom in nine of ten, but about one magnetic run in fifty ended in another state."}, "notes": ["A learned potential took the relaxation's first steps, and DFT finished it. No distortion of lower symmetry was looked for, except any that an order of spins or orbitals brings, so the crystal may be unstable against one.", "The values with spin–orbit coupling rest on a further run, with no atom moved and the spins started along c. All the others leave it out. In our tests on four compounds of Pb, formation energies lay 0.12 eV per atom below measured enthalpies on average without the coupling, and 0.03 below with it.", "The hull is built from a list of measured and predicted phases of these elements, in the same method. Most of those were relaxed by a learned potential and then loosely by DFT, which in a few left the potential's cell as it was.", "In our tests the cohesive energies of 22 transition metals missed by 0.4 eV per atom on average, and a compound carries its elements' errors in proportion.", "Without spin–orbit coupling, which lowers free atoms of Tl, Pb, Bi and Po, the cohesive energy is too high.", "The states at the Fermi level are averaged over about 0.1 eV.", "Our list of phases has no other structure of this formula, so none was compared."], "caution": "Some of these results are doubtful; see the notes after them.", "values": {"formation_energy_eV_per_atom": -0.686, "energy_above_hull_meV_per_atom": 86, "cohesive_energy_eV_per_atom": 4.18, "band_gap_eV": 0.0, "states_at_fermi_level_per_eV_per_atom": 0.33, "unenhanced_sommerfeld_coefficient_mJ_per_K2_per_mol_of_atoms": 0.78, "density_g_per_cm3": 7.09, "volume_Å3_per_atom": 30.29, "magnetic_order": "antiferromagnetic", "kind_of_order_is_decided_in_this_method": false, "net_moment_μB_per_formula_unit": 0.0, "formation_energy_with_spin_orbit_eV_per_atom": -0.662, "band_gap_with_spin_orbit_eV": 0.0, "states_at_fermi_level_with_spin_orbit_per_eV_per_atom": 0.33, "dimensions_of_bonding": 3, "is_polar": false, "nearest_neighbours_Å": {"Zr–Bi": 3.14, "Sr–Bi": 3.32}, "neighbours": {"Sr": "5 Bi (4 at 3.32 and 1 at 3.65 Å), 4 Zr at 3.79 Å and 4 Sr at 4.25 Å", "Zr": "4 Bi at 3.14 Å, 4 Zr at 3.20 Å and 4 Sr at 3.79 Å", "Bi": "4 Zr at 3.14 Å and 5 Sr (4 at 3.32 and 1 at 3.65 Å)"}, "lowest_mixture_of_other_formulas": [{"formula": "Sr3Bi2", "space_group": "R-3", "share_of_atoms": 0.556, "formation_energy_eV_per_atom": -1.116, "structure_is_by_analogy": true}, {"formula": "Zr3Bi", "space_group": "I-4", "share_of_atoms": 0.444, "formation_energy_eV_per_atom": -0.342, "structure_is_from": "the Materials Project"}], "energy_above_that_mixture_meV_per_atom": 86}, "structure": {"origin_choice": 2, "cell": {"a": 4.527, "c": 8.867}, "sites": [["Sr", "2c", 0.25, 0.25, 0.3425], ["Zr", "2a", 0.75, 0.25, 0], ["Bi", "2c", 0.25, 0.25, 0.7547]], "relaxed_in": "r²SCAN+rVV10", "before_relaxation": {"source": "a calculated one from the Alexandria database", "space_group": "P4/nmm", "origin_choice": 2, "cell": {"a": 4.567, "c": 8.945}, "sites": [["Sr", "2c", 0.25, 0.25, 0.3408], ["Zr", "2a", 0.75, 0.25, 0], ["Bi", "2c", 0.25, 0.25, 0.7566]]}}, "notes_on_the_results": {"notes": ["The formation energy is relative to fcc Sr (ferromagnetic in r²SCAN+rVV10, unlike the real metal; the moments lower that metal by about 8 meV per Sr atom), ω-Zr (lower in r²SCAN+rVV10 than its usual form) and rhombohedral Bi.", "The magnetic order is undecided, since the lowest states are too close to rank with confidence. Only some starts reach its moments, and DFT often gives such a metal moments that the real one lacks, so this one's may not be real."]}, "run_times": {"relaxation_and_ground_state": ["The learned potential PET-MAD, first guess at the structure, which DFT may not use (6 atoms): 14 s on 4 vCPUs (AMD EPYC).", "r²SCAN+rVV10 single point, 16 runs: from 7 s (6 atoms, 192 k-points, light settings) to 66 s (6 atoms, 512 k-points, spin-polarised) on 4 vCPUs (AMD EPYC), summing to 5.2 min.", "r²SCAN+rVV10 single point, 5 runs (12 atoms, spin-polarised): from 7 s (100 k-points, light settings) to 29 s (256 k-points) on 16 vCPUs (AMD EPYC), summing to 64 s.", "r²SCAN+rVV10 relaxation (6 atoms, 192 k-points, spin-polarised, 5 steps): 10 s on 16 vCPUs (AMD EPYC).", "r²SCAN+rVV10 single point with band energies (12 atoms, 256 k-points, bands at 172 k-points, spin-polarised): 66 s on 16 vCPUs (AMD EPYC).", "r²SCAN+rVV10 single point with density of states (12 atoms, 72 k-points, 576-point k-mesh for the density of states, spin-polarised): 38 s on 16 vCPUs (AMD EPYC).", "r²SCAN+rVV10+SOC single point with density of states (12 atoms, 72 k-points, 576-point k-mesh for the density of states): 1.8 min on 16 vCPUs (AMD EPYC).", "Together these used 98 vCPU-minutes."]}}